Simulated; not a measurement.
{"formula": "AgW6Te6", "space_group": "C2/m", "property": "one free layer's structure and bands, and the energy to peel it off the crystal", "method": {"name": "r²SCAN+rVV10", "program": "dft", "known_error": "In our tests its exfoliation energies lay within the wide scatter of measurements for three crystals and 35% under the one measurement for a fourth, and of gapless layers only graphene has been compared, whose work function it put 0.3 eV too low."}, "notes": ["The layer's values leave out spin–orbit coupling.", "The shortest contact between the crystal's layers is Te–Te.", "The layer was relaxed with about 14 Å of vacuum between its images, keeping its symmetry, and wasn't tested for distortions or unstable vibrations. Its cell is converged to about 0.3% by its stress, with any steps made between relaxations in fixed cells.", "The space group and the ground state are the bulk crystal's, as are the sizes of the errors in the later notes, though their warnings about the method hold for the layer too."], "structure": {"free_layer": {"layer_group_in_its_standard_setting": "c2/m11", "cell": {"a": 4.55, "b": 9.431, "gamma": 103.96}, "columns": ["element", "x", "y", "height_Å"], "atoms": [["Ag", 0.0, 0.0, 0.0], ["W", 0.7398, 0.4797, -1.518], ["W", 0.3167, 0.6335, -0.917], ["W", 0.1729, 0.3458, -0.586], ["W", 0.8271, 0.6542, 0.586], ["W", 0.6833, 0.3665, 0.917], ["W", 0.2602, 0.5203, 1.518], ["Te", 0.2283, 0.4566, -3.244], ["Te", 0.8927, 0.7854, -2.06], ["Te", 0.5858, 0.1717, -1.385], ["Te", 0.4142, 0.8283, 1.385], ["Te", 0.1073, 0.2146, 2.06], ["Te", 0.7717, 0.5434, 3.244]], "relaxed_in": "r²SCAN+rVV10"}, "bulk_crystal": {"cell": {"a": 17.842, "b": 4.547, "c": 9.358, "beta": 119.54}, "sites": [["Ag", "2a", 0, 0, 0], ["W", "4i", 0.1534, 0, 0.3793], ["W", "4i", 0.284, 0, 0.6852], ["W", "4i", 0.3137, 0, 0.4342], ["Te", "4i", 0.1149, 0, 0.6409], ["Te", "4i", 0.1809, 0, 0.0986], ["Te", "4i", 0.4611, 0, 0.7501]], "relaxed_in": "r²SCAN+rVV10", "starting_structure": "a guess, made by putting other elements into another crystal's structure, and relaxing or resizing it with learned potentials"}}, "values": {"exfoliation_energy_meV_per_Å2": 21.8, "exfoliation_energy_meV_per_atom": 70, "layer_band_gap_eV": 0.0, "layer_states_at_fermi_level_per_eV_per_atom": 0.27, "layer_work_function_eV": 4.91, "layer_magnetic_order": "none", "layer_thickness_between_outermost_nuclei_Å": 6.49, "layer_strain_when_freed_percent": {"least": -0.6, "greatest": 0.1}, "layer_spacing_in_the_crystal_Å": 7.89, "shortest_contact_between_layers_Å": 3.62}, "ground_state": {"method": "r²SCAN+rVV10", "program": "dft", "energy_above_hull_meV_per_atom": 43, "magnetic_order": "none"}, "notes_on_the_results": {"notes": ["The remaining notes are on the crystal's structure and ground state.", "Spin–orbit coupling takes the ground state's density of states at the Fermi level from 0.24 to 0.30 per eV per atom."]}, "run_times": {"this_property": ["r²SCAN+rVV10 single point, 16 runs (13 atoms): from 22 s (72 k-points, cell with vacuum) to 2.4 min (648 k-points) on 16 vCPUs, summing to 17 min.", "r²SCAN+rVV10 relaxation in a fixed cell, 4 runs (13 atoms, 72 k-points, cell with vacuum): from 19 s (8 steps) to 55 s (6 steps) on 16 vCPUs, summing to 2.6 min.", "r²SCAN+rVV10 single point with band energies (13 atoms, 72 k-points, bands at 109 k-points, cell with vacuum): 63 s on 16 vCPUs (Intel Xeon).", "Together these used 5.5 vCPU-hours."]}}